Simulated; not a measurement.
{"formula": "C2H6O6Sr", "space_group": "P2_12_12_1", "property": "Bader charges", "method": {"name": "r²SCAN+rVV10, with Bader's analysis of the density", "program": "our DFT code", "known_error": "In our tests on over 100 crystals, our DFT code's and VASP's mean charges of an element differed by 0.01 e in the median, and by about 0.3 e at most, in perchlorates, where our DFT code's match a calculation with all the electrons."}, "notes": ["Sites are numbered by element in the order of the structure's list, and are given only where an element's atoms differ by 0.05 e or more.", "A Bader charge is not an oxidation state: in a salt it's usually smaller, and in an alloy it also counts how the atoms share the space.", "Our own script averages the atoms' charges, and gives any maximum of the density on a bond between two like atoms of a non-metal or metalloid to those atoms.", "The remaining notes are on the crystal's structure and ground state.", "The gap in r²SCAN+rVV10 is typically 20 to 30% too narrow, by our tests."], "caution": "The crystal's structure or ground state is in some doubt; see the notes after the results.", "values": {"mean_charges_e": {"Sr": 1.7, "H": 0.45, "C": 1.72, "O": -1.3}, "charges_of_unlike_sites_e": {"H1": 0.07, "H2": 0.64, "H3": 0.64, "H4": 0.64, "H5": 0.06, "H6": 0.63}, "mean_basin_volumes_Å3": {"Sr": 16.7, "H": 3.2, "C": 6.3, "O": 16.9}}, "structure": {"cell": {"a": 7.022, "b": 7.232, "c": 11.959}, "sites": [["Sr", "4a", 0.2008, 0.2438, 0.4288], ["H", "4a", 0.0179, 0.7194, 0.416], ["H", "4a", 0.0184, 0.4636, 0.9174], ["H", "4a", 0.1153, 0.0711, 0.665], ["H", "4a", 0.1123, 0.9485, 0.2623], ["H", "4a", 0.1262, 0.4694, 0.6925], ["H", "4a", 0.2089, 0.1218, 0.8338], ["C", "4a", 0.0457, 0.1528, 0.0099], ["C", "4a", 0.2168, 0.5277, 0.1862], ["O", "4a", 0.0307, 0.0892, 0.6], ["O", "4a", 0.0459, 0.9792, 0.0064], ["O", "4a", 0.1135, 0.2562, 0.9351], ["O", "4a", 0.1283, 0.4335, 0.2578], ["O", "4a", 0.1412, 0.618, 0.1084], ["O", "4a", 0.2533, 0.0243, 0.7816]], "relaxed_in": "r²SCAN+rVV10", "starting_structure": "a calculated one from the Materials Project"}, "ground_state": {"method": "r²SCAN+rVV10", "program": "our DFT code", "energy_above_hull_meV_per_atom": 79, "magnetic_order": "none"}, "notes_on_the_results": {"notes": ["The remaining notes are on the crystal's structure and ground state.", "Learned potentials relaxed some other structures of this formula and put them higher, and DFT didn't calculate them, so one may still be lower."]}, "run_times": {"this_property": ["Our DFT code, r²SCAN+rVV10 single point with Bader charges (60 atoms, 64 k-points): 34 s on 16 vCPUs (AMD EPYC)."]}}